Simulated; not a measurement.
{"formula": "GaAs", "space_group": "Pa-3", "property": "thermal expansion", "method": {"name": "the quasi-harmonic approximation to first order (Grüneisen's relation), by finite displacements in r²SCAN", "program": "The DFT code for the forces and stresses, with our own scripts for the phonons and their sums", "known_error": "In our test of r²SCAN on 24 metals, mostly elements, the mean coefficient near 300 K was typically 10% from the measured one, and nine in ten were within 27%."}, "notes": ["The phonons are frozen waves at one special wavevector, in a supercell of 32 atoms, with the crystal pulled and pushed by up to 0.8%.", "The modes and the stiffness are kept as at 0 K, so above 300 K a real crystal's coefficient usually rises further than these do.", "The full quasi-harmonic approximation, which lets the crystal soften as it swells and here, as a simplification, takes each frequency as a straight line in the strain, is no surer than the first order.", "In our test, a finer set of wavevectors typically moved the Grüneisen parameter of a group of modes by under 0.1, but by up to 0.4, and its mean frequency by up to 6%.", "The listed modes are at the volume of 0 K, and their Grüneisen parameters are for pressure from all sides. A single mode's is less sure than a group's, above all at a low frequency.", "Left out are defects, melting and other changes of phase, and any anharmonicity beyond the modes' shift with strain.", "A mean coefficient is over the directions, and at one temperature unless a range is named. The bulk moduli are Reuss's bound. Those at 0 and 300 K are the static lattice's at those temperatures' volumes, so they have only the softening that comes from swelling. The modes are grouped by frequency, and their Grüneisen parameters are weighted by heat capacity. Those, the thermal pressures and any compliances are at the volume of 0 K with zero-point motion, and the mean coefficient is the thermal pressure over three times the modulus there."], "caution": "The crystal's structure or ground state is in some doubt; see the notes after the results.", "values": {"mean_linear_expansion_at_300_K_1e-6_per_K": 8.7, "mean_linear_expansion_by_temperature_1e-6_per_K": {"100 K": 5.0, "200 K": 7.9, "300 K": 8.7, "400 K": 9.0, "500 K": 9.2, "700 K": 9.3, "1000 K": 9.4, "1300 K": 9.4}, "mean_linear_expansion_from_300_to_1000_K_1e-6_per_K": 9.2, "fully_quasi_harmonic_expansion_at_300_K_1e-6_per_K": 9.0, "mean_gruneisen_parameter_at_300_K": 0.96, "mean_frequency_by_third_of_the_modes_cm-1": {"lowest": 81, "middle": 182, "highest": 245}, "gruneisen_parameter_by_third_of_the_modes": {"lowest": 0.3, "middle": 1.4, "highest": 1.1}, "part_of_mean_expansion_by_third_of_the_modes_1e-6_per_K": {"lowest": 1.0, "middle": 4.4, "highest": 3.3}, "thermal_pressure_at_300_K_MPa_per_K": 1.8, "zero_point_swelling_percent_of_volume": 0.4, "volume_at_300_K_Å3_per_atom": 21.28, "density_at_300_K_g_per_cm3": 5.64, "static_bulk_modulus_GPa": 68, "bulk_modulus_at_0_K_GPa": 67, "bulk_modulus_at_300_K_GPa": 66, "heat_capacity_at_constant_pressure_at_300_K_J_per_K_mol_atoms": 23.6, "specific_heat_at_300_K_J_per_g_K": 0.326, "calculated_wavevectors": [{"at": "X", "modes_as_cm-1_and_gruneisen_parameter": [[57, 0.5], [57, 0.5], [62, 0.7], [62, 0.7], [75, -0.2], [75, -0.2], [77, -0.2], [77, -0.2], [81, 0.3], [81, 0.3], [90, 0.7], [90, 0.7], [103, 0.4], [103, 0.4], [104, 0.4], [104, 0.4], [108, 1.1], [108, 1.1], [133, 0.7], [133, 0.7], [167, 1.6], [167, 1.6], [194, 1.56], [194, 1.56], [195, 1.34], [195, 1.34], [201, 1.58], [201, 1.58], [224, 1.92], [224, 1.92], [229, 1.85], [229, 1.85], [230, 1.72], [230, 1.72], [235, 1.67], [235, 1.67], [241, 1.68], [241, 1.68], [243, 1.35], [243, 1.35], [247, 0.55], [247, 0.55], [251, 0.72], [251, 0.72], [253, 0.58], [253, 0.58], [259, 0.83], [259, 0.83]]}]}, "measured": ["Measured on GaAs (F-43m): Grüneisen parameter 0.75 (high-temperature value, thermal expansion).", "Measured on GaAs (F-43m): Grüneisen parameter 0.72 (298 K).", "Measured on GaAs (zincblende, F-43m): bulk modulus 75.5 GPa (300 K).", "Measured on GaAs (cubic, F-43m): bulk modulus 75 GPa.", "Measured on GaAs (phase not stated): bulk modulus 75.5 GPa (298 K, cubic, from single-crystal elastic constants).", "Measured on GaAs (F-43m): density 5.34 g/cm³ (single crystal).", "Measured on GaAs (F-43m): density 5.3 g/cm³ (298 K).", "Measured on GaAs (zincblende, F-43m): density 5.36 g/cm³.", "Measured on GaAs (F-43m): heat capacity 47.3 J/(mol K) (300 K, handbook value).", "Measured on GaAs (F-43m): heat capacity 46.2 J/(mol K) (298.15 K, evaluated compilation).", "Measured on GaAs (F-43m): linear thermal expansion coefficient 6.05 10⁻⁶/K (300 K, smoothed curve through literature data).", "Measured on GaAs (zincblende, F-43m): linear thermal expansion coefficient 5.9 10⁻⁶/K (300 K).", "Measured on GaAs (F-43m): linear thermal expansion coefficient 5.8 10⁻⁶/K (300 K).", "Measured on GaAs (F-43m): volume 22.59 Å³/atom (diffraction)."], "structure": {"cell": {"a": 6.961}, "sites": [["Ga", "8c", 0.1573, 0.1573, 0.1573], ["As", "8c", 0.3574, 0.3574, 0.3574]], "relaxed_in": "r²SCAN", "starting_structure": "a calculated one from the Open Quantum Materials Database"}, "ground_state": {"method": "r²SCAN", "program": "dft", "energy_above_hull_meV_per_atom": 164, "magnetic_order": "none"}, "notes_on_the_results": {"notes": ["The wavevectors were chosen by the learned potentials PET-OMAD and PET-MAD, which give 9.4 and 8.6 × 10⁻⁶/K for the mean coefficient at 300 K, on structures that the potentials relaxed and DFT didn't. In our tests such a set typically missed a denser one's mean coefficient by 1%, and one time in ten by 4%.", "Modes with a negative Grüneisen parameter cancel 2% of what the rest adds to the mean coefficient.", "In DFT the crystal has no imaginary mode at the wavevectors that were calculated for these numbers, near the volume that zero-point motion gives it. The electrons are smeared by 0.25 eV, which can hide an instability that comes from states near the Fermi level. The crystal is stable throughout the zone in the learned potentials PET-OMAD, PET-MAD and PET-OMat, on structures that the potentials relaxed and DFT didn't.", "A separate calculation of its harmonic spectrum, by frozen waves, found no imaginary mode at its own wavevectors.", "The remaining notes are on the crystal's structure and ground state.", "The crystal lies 164 meV per atom above another structure of this formula, a measured one (COD 9008845) in space group F-43m.", "The ground state's bands, in r²SCAN, touch or overlap only slightly, and that functional can close a real gap."]}, "run_times": {"this_property": ["The learned potential PET-OMAD, relaxation, and quasi-harmonic phonons in supercells (16-atom unit cell): 82 s on 4 vCPUs (Intel Xeon).", "The learned potential PET-MAD, relaxation, and quasi-harmonic phonons in supercells (16-atom unit cell): 1.9 min on 4 vCPUs (Intel Xeon).", "The learned potential PET-OMat, relaxation, and quasi-harmonic phonons in supercells (16-atom unit cell): 2.0 min on 4 vCPUs (Intel Xeon).", "r²SCAN single point, 10 runs (16 atoms, 108 k-points): 24 to 27 s each on 4 vCPUs (Intel Xeon), summing to 4.2 min.", "r²SCAN single point, 12 runs (32 atoms, 50 k-points): 34 to 91 s each on 16 vCPUs (Intel Xeon), summing to 12 min.", "Together these used 3.9 vCPU-hours."]}}